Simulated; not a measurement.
{"formula": "Ca4Au3In", "space_group": "Pmm2", "property": "electric field gradients and quadrupole couplings", "method": {"name": "r²SCAN", "program": "dft", "known_error": "These runs use's own PAW data, which differ from the ground state's."}, "notes": ["The gradients are for atoms at rest. Vzz is the tensor's principal value of largest size. A coupling is the size of eQVzz/h, for the isotope's tabulated quadrupole moment Q (Stone, IAEA, INDC(NDS)-0833, 2021). A site's number counts its element's sites in the structure's order.", "Spin–orbit coupling is left out, which can move the gradients at and beside Au and In. In our tests it moved some heavy elements' by next to nothing, and Bi's in Bi₂Se₃ by over half."], "caution": "Some of these results are doubtful; see the notes after them.", "structure": {"cell": {"a": 4.035, "b": 4.625, "c": 11.328}, "sites": [["Ca", "1a", 0, 0, 0], ["Ca", "1b", 0, 0.5, 0.3024], ["Ca", "1c", 0.5, 0, 0.5096], ["Ca", "1d", 0.5, 0.5, 0.7809], ["Au", "1a", 0, 0, 0.7259], ["Au", "1b", 0, 0.5, 0.571], ["Au", "1c", 0.5, 0, 0.2291], ["In", "1d", 0.5, 0.5, 0.0764]], "relaxed_in": "r²SCAN", "starting_structure": "a guess, made by putting other elements into a known structure and scaling its cell"}, "values": {"sites": {"Ca1": {"Vzz_1e21_V_per_m2": -0.28, "asymmetry": 0.35, "isotope": "43Ca", "quadrupole_coupling_size_MHz": 0.278, "highest_NQR_line_MHz": 0.059}, "Ca2": {"Vzz_1e21_V_per_m2": -0.14, "asymmetry": 0.32, "isotope": "43Ca", "quadrupole_coupling_size_MHz": 0.134, "highest_NQR_line_MHz": 0.028}, "Ca3": {"Vzz_1e21_V_per_m2": 0.32, "asymmetry": 0.22, "isotope": "43Ca", "quadrupole_coupling_size_MHz": 0.317, "highest_NQR_line_MHz": 0.068}, "Ca4": {"Vzz_1e21_V_per_m2": -0.16, "asymmetry": 0.75, "isotope": "43Ca", "quadrupole_coupling_size_MHz": 0.157, "highest_NQR_line_MHz": 0.032}, "Au1": {"Vzz_1e21_V_per_m2": 13.6, "asymmetry": 0.65, "Vzz_axis": "along a", "isotope": "197Au", "quadrupole_coupling_size_MHz": 180, "highest_NQR_line_MHz": 96.1}, "Au2": {"Vzz_1e21_V_per_m2": 11.7, "asymmetry": 0.83, "Vzz_axis": "along a", "isotope": "197Au", "quadrupole_coupling_size_MHz": 155, "highest_NQR_line_MHz": 85.7}, "Au3": {"Vzz_1e21_V_per_m2": 24.0, "asymmetry": 0.19, "Vzz_axis": "along a", "isotope": "197Au", "quadrupole_coupling_size_MHz": 317, "highest_NQR_line_MHz": 160}, "In": {"Vzz_1e21_V_per_m2": 9.41, "asymmetry": 0.55, "isotope": "115In", "quadrupole_coupling_size_MHz": 176, "highest_NQR_line_MHz": 28.6}}}, "ground_state": {"method": "r²SCAN", "program": "dft", "energy_above_hull_meV_per_atom": 41, "magnetic_order": "none"}, "notes_on_the_results": {"notes": ["By Löwdin's projections in the DFT code, Au1's d orbitals hold 9.72 electrons, and dxy + dx²−y² − (dxz + dyz)/2 − dz² is −0.01, with z along the axis of Vzz; Au2's d orbitals hold 9.72 electrons, and dxy + dx²−y² − (dxz + dyz)/2 − dz² is −0.01, with z along the axis of Vzz; Au3's d orbitals hold 9.68 electrons, and dxy + dx²−y² − (dxz + dyz)/2 − dz² is −0.04, with z along the axis of Vzz. These counts move charge from anions to cations, so they compare only between sites with like neighbours, and to about 0.03 electron. A positive imbalance makes Vzz more positive, but uneven p orbitals, which aren't counted, often outweigh it.", "The gradient at Au1, Au2 and Au3 is less sure than the known error says. Those of linear gold(I) were 11 to 38% too small, and those of square-planar gold(III) up to 1.9 mm/s off, most of all where the measured one is near zero.", "At Ca1, Ca2, Ca3, Ca4 and In, a coarser mesh of k-points may change the gradient by up to a quarter, or by 0.04 × 10²¹ V/m² where it is small.", "Where the asymmetry is near 1, Vzz's sign and axis say little."]}, "run_times": {"this_property": ["r²SCAN single point with electric field gradients (8 atoms, 1,800 k-points): 6.3 min on 4 vCPUs (Intel Xeon).", "r²SCAN single point with electric field gradients on a coarser k-mesh as a check (8 atoms, 880 k-points): 2.2 min on 4 vCPUs (Intel Xeon).", "r²SCAN single point (8 atoms, 432 k-points): 63 s on 4 vCPUs (Intel Xeon).", "Together these used 38 vCPU-minutes."]}}